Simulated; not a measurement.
{"formula": "CuCdAlS3", "space_group": "Cm", "property": "surface energy and band edges", "of": {"face": "(0 0 1)", "terminations": ["half a plane of Cu, with S at 1.16 Å beneath it as cut", "half a plane of Cu, with S at 0.68 Å beneath it as cut"]}, "method": {"name": "r²SCAN on a slab", "program": "dft"}, "notes": ["The cut leaves half of one plane on each side, and a face that ends in a whole plane can have very different values.", "The cut breaks 8.1 Cu–S (2.28 to 2.34 Å) and 4.1 Cd–S (2.59 Å) bonds per nm², for the two new faces together.", "The slab's two sides differ, so its energy and stress are their means, and any pair of numbers is in the order of the terminations.", "The slab is bare and stoichiometric. A learned potential (PET-OMat) chose its cut.", "The remaining notes are on the crystal's structure and ground state.", "r²SCAN puts Cu's and Ag's filled d levels too high, so such a compound's gap is typically 0.6 to 1.1 eV too narrow, and can close."], "caution": "Some of these results are doubtful; see the notes after them.", "values": {"mean_surface_energy_J_per_m2": null, "ionisation_energy_eV": null, "electron_affinity_eV": null}, "structure": {"cell": {"a": 12.811, "b": 3.834, "c": 5.531, "beta": 115.36}, "sites": [["Cu", "2a", 0, 0, 0], ["Cd", "2a", 0.331, 0, 0.3161], ["Al", "2a", 0.6573, 0, 0.632], ["S", "2a", 0.1497, 0, 0.8632], ["S", "2a", 0.5083, 0, 0.2315], ["S", "2a", 0.8283, 0, 0.6111]], "relaxed_in": "r²SCAN", "starting_structure": "a calculated one, made by putting other elements into a structure from the Materials Project or the Crystallography Open Database and relaxing it with the learned potential PET-OMat", "slab": {"atoms": 60, "thickness_A": 25.0, "surface_cell": {"a": 6.69, "b": 7.67, "gamma": 106.7}}}, "ground_state": {"method": "r²SCAN", "program": "dft", "energy_above_hull_meV_per_atom": 28, "magnetic_order": "none"}, "notes_on_the_results": {"notes": ["As cut, the slab has an electric field inside, from a polar cut or from charge that passes between its sides, and it wasn't relaxed. Another termination of this face needn't have one. Such a field tilts a slab's levels, and makes its energy depend on its thickness. So its figures are unreliable, and none is given as a value."], "on_the_method": {"known_error": "None applies, since it gives no value."}}, "run_times": {"this_property": ["The learned potential PET-OMat, first guess at the structure, which DFT may not use (6 atoms): 15 s on 4 vCPUs (AMD EPYC).", "The learned potential PET-OMat, screening and relaxations of candidate slabs, 5 runs (at most 128 atoms): from 47 s (1 face) to 2.4 min (14 faces) on 16 vCPUs, summing to 6.2 min.", "r²SCAN relaxation in a fixed cell, 2 runs (6 k-points, cell with vacuum, 6 steps): 31 s (36 atoms) and 40 s (54 atoms) on 16 vCPUs (AMD EPYC).", "r²SCAN single point, 19 runs: from 23 s (36 atoms, 8 k-points, cell with vacuum) to 5.6 min (72 atoms, 54 k-points, cell with vacuum) on 16 vCPUs (AMD EPYC), summing to 30 min.", "r²SCAN single point, 9 runs: from 11 s (6 atoms, 104 k-points) to 51 s (24 atoms, 24 k-points, cell with vacuum) on 4 vCPUs (AMD EPYC), summing to 3.2 min.", "r²SCAN single point with band energies (54 atoms, 8 k-points, bands at 22 k-points, cell with vacuum): 90 s on 16 vCPUs (AMD EPYC).", "r²SCAN single point with band energies, 2 runs (6 atoms, bands at 1 k-point): 8 s (72 k-points) and 11 s (135 k-points) on 4 vCPUs (AMD EPYC).", "HSE06 single point with band energies (6 atoms, 135 k-points, bands at 1 k-point): 24 s on 16 vCPUs (AMD EPYC).", "HSE06 single point (36 atoms, 6 k-points, cell with vacuum): 11 min on 16 vCPUs (AMD EPYC).", "Together these used 14 vCPU-hours.", "These runs were for 7 cuts of its faces together."]}}